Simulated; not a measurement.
{"material": "GaN with Sr on 12.5% of the cation sites and Ge on 12.5% of the cation sites, stress-free", "series": ["GaN with 6 X on cation sites and 6 Ge on cation sites, in a cell of 48 formula units, stress-free: the element X changes", "GaN with 6 Sr on cation sites and 6 X on cation sites, in a cell of 48 formula units, stress-free: the element X changes", "GaN with n Sr on cation sites and n Ge on cation sites, in a cell of 48 formula units, stress-free: the number n changes"], "method": "Plane-wave PAW DFT in our DFT code, with static nuclei, in a neutral periodic cell of 48 formula units, Ga36Sr6Ge6N48. Structures were searched with the learned potential PET-MAD, which also proposed the steps, and relaxed on r²SCAN+rVV10's forces at the k-point (¼, ¼, ¼). Values in r²SCAN, PBEsol and LDA are each relaxed again in that functional, on its own lattice, and HSE06's are single points on the r²SCAN+rVV10 structures. Energies, gaps and charges are taken on four k-points that include Γ, after a search for lower electronic states, which also tries spin in the main method, and in the others if the gap is narrow. A gap is between the last filled and the first empty level there, a defect's included. The smooth cutoff is centred at 570 eV, or 510 eV in HSE06. The cell's size and c/a are free, and it keeps its hexagonal or cubic shape. The cations are in one fixed quasi-random arrangement. Coordinations are Hoppe's effective ones, with their weighted bond lengths. The layered structure is the wurtzite's own cell, relaxed with each column's mean buckling held at zero, so it needn't be a minimum. Rock salt and zinc blende have a quasi-random arrangement of their own. Two cells' levels are lined up by the mean electrostatic potential at their N atoms. There is no vibrational, surface or interface energy.", "known_errors": ["The checks against measurements give mean differences, for r²SCAN+rVV10 unless another method is named. Our marks were set beforehand. A value's is in brackets, and changes between compositions or stresses have to be within 50% of their size, with 80% going the right way.", "The lattice constant a, against AlScN and GaScN films: 0.8% off on 13 values (mark 1%); the changes are 31% off; 9 of 9 go the right way. This met our marks.", "The ratio c/a, against AlScN, AlBN, GaScN and ZnMgO films: 0.9% off on 20 values (mark 1.5%); the changes are 33% off; 12 of 12 go the right way. This met our marks.", "The HSE06 gap, against AlScN, AlBN, AlYN and ZnMgO films: 12% off on 13 values (mark 10%); the changes are 39% off; 7 of 8 go the right way. This missed our marks.", "The dopant's share past which rock salt is lower than wurtzite, against where it first appears in films: 33% off on 4 values (mark 25%). This missed our marks. It's 49% against 35 to 40% in AlScN, 37% against 58% in ZnMgO, and 19% against 30% in AlCrN.", "Other dopants weren't checked, nor the effects of vacancies or strain.", "VASP's r²SCAN+rVV10 differs by 1% on 7 energies (of 339 meV per formula unit on average).", "In undoped crystals, on 33 energies (of 350 meV per formula unit on average), the differences from the RPA are 3% for r²SCAN+rVV10, 5% for r²SCAN, 9% for PBEsol, 6% for LDA and 4% for HSE06.", "A doped cell's stress-free phases are searched twice, the second time harder. So a lower form may remain.", "Another quasi-random arrangement of the dopants changed 36 energies between phases by 5% on average, and 27 meV per formula unit at most."], "energy_over_the_wurtzite_phase_meV_per_formula_unit": {"layered hexagonal (held flat)": {"r²SCAN+rVV10": 432.8, "r²SCAN": 432.5, "PBEsol": 401.2, "LDA": 415.5, "HSE06": 438.8, "methods_agree_on_the_sign": "yes"}, "zinc blende": {"r²SCAN+rVV10": 5.3, "r²SCAN": 6.2, "PBEsol": 4.3, "LDA": 3.3, "HSE06": 9.7, "methods_agree_on_the_sign": "yes"}}, "lowest_of_these": {"r²SCAN+rVV10": "wurtzite", "r²SCAN": "wurtzite", "PBEsol": "wurtzite", "LDA": "wurtzite", "HSE06": "wurtzite"}, "changes": {"from": "GaN, stress-free", "the layered hexagonal (held flat) phase's energy over the wurtzite phase's, in meV per formula unit": {"r²SCAN+rVV10": -57.4, "r²SCAN": -62.9, "PBEsol": -66.9, "LDA": -71.5, "HSE06": -50.9, "methods_agree_on_the_sign": "yes"}, "the zinc blende phase's energy over the wurtzite phase's, in meV per formula unit": {"r²SCAN+rVV10": -8.4, "r²SCAN": -7.8, "PBEsol": -7.3, "LDA": -7.5, "HSE06": -9.2, "methods_agree_on_the_sign": "yes"}, "the wurtzite phase's gap, in eV": {"r²SCAN+rVV10": -1.45, "r²SCAN": -1.45, "PBEsol": -1.32, "LDA": -1.4, "HSE06": -1.48, "methods_agree_on_the_sign": "yes"}, "the wurtzite phase's last filled and first empty levels, in eV": {"HSE06": [0.73, -0.76]}}, "phases": {"wurtzite": {"search": "PET-MAD relaxed 51 starts, of which 51 kept this phase, and r²SCAN+rVV10 refined 2.", "r²SCAN+rVV10": {"a_A": 3.271, "c_A": 5.292, "c_over_a": 1.618, "mean_u": 0.3785, "least_and_most_buckling_of_a_column_A": [0.22, 0.79], "volume_per_cation_site_A3": 24.51, "by_element": {"Ga": {"coordination": 3.9, "bond_A": 1.953, "bader_charge_e": 1.64}, "Ge": {"coordination": 3.9, "bond_A": 1.892, "bader_charge_e": 2.03}, "Sr": {"coordination": 4.1, "bond_A": 2.382, "bader_charge_e": 1.43}, "N": {"coordination": 3.5, "bond_A": 1.946, "bader_charge_e": -1.67}}}, "r²SCAN": {"a_A": 3.279, "c_A": 5.305}, "PBEsol": {"a_A": 3.276, "c_A": 5.298}, "LDA": {"a_A": 3.244, "c_A": 5.25}, "gap_eV": {"r²SCAN+rVV10": 0.92, "r²SCAN": 0.91, "PBEsol": 0.57, "LDA": 0.73, "HSE06": 1.78}}, "layered hexagonal (held flat)": {"r²SCAN+rVV10": {"a_A": 3.427, "c_A": 4.776, "c_over_a": 1.393, "mean_u": 0.5, "least_and_most_buckling_of_a_column_A": [0.0, 0.0], "volume_per_cation_site_A3": 24.29, "by_element": {"Ga": {"coordination": 3.6, "bond_A": 1.958, "bader_charge_e": 1.65}, "Ge": {"coordination": 4.1, "bond_A": 1.92, "bader_charge_e": 2.04}, "Sr": {"coordination": 4.6, "bond_A": 2.398, "bader_charge_e": 1.44}, "N": {"coordination": 3.3, "bond_A": 1.954, "bader_charge_e": -1.67}}}, "r²SCAN": {"a_A": 3.444, "c_A": 4.934}, "PBEsol": {"a_A": 3.436, "c_A": 4.756}, "LDA": {"a_A": 3.408, "c_A": 4.67}, "gap_eV": {"r²SCAN+rVV10": 1.07, "r²SCAN": 1.1, "PBEsol": 0.59, "LDA": 0.72, "HSE06": 1.92}, "last_filled_and_first_empty_levels'_shifts_from_the_wurtzite_phase_eV": {"HSE06": [-0.27, -0.13]}}, "rock salt": {"search": "PET-MAD relaxed 27 starts, of which 0 kept this phase, and r²SCAN+rVV10 refined 2.", "not_found": "In r²SCAN+rVV10 it distorted past our own limit of 0.40 Å rms. It ended 0.79 Å rms from that lattice's sites. That end lies at +523.1 meV per formula unit from the wurtzite phase."}, "zinc blende": {"search": "PET-MAD relaxed 51 starts, of which 51 kept this phase, and r²SCAN+rVV10 refined 2.", "r²SCAN+rVV10": {"a_A": 4.606, "volume_per_cation_site_A3": 24.44, "by_element": {"Ga": {"coordination": 3.9, "bond_A": 1.957, "bader_charge_e": 1.63}, "Ge": {"coordination": 3.9, "bond_A": 1.884, "bader_charge_e": 2.02}, "Sr": {"coordination": 4.0, "bond_A": 2.374, "bader_charge_e": 1.44}, "N": {"coordination": 3.5, "bond_A": 1.948, "bader_charge_e": -1.65}}}, "r²SCAN": {"a_A": 4.618}, "PBEsol": {"a_A": 4.613}, "LDA": {"a_A": 4.57}, "gap_eV": {"r²SCAN+rVV10": 1.01, "r²SCAN": 1.0, "PBEsol": 0.61, "LDA": 0.76, "HSE06": 1.91}, "last_filled_and_first_empty_levels'_shifts_from_the_wurtzite_phase_eV": {"HSE06": [-0.14, 0.0]}}}, "r²SCAN+rVV10_structure_of_the_wurtzite_phase": {"cell_A": [[9.812, 0.0, 0.0], [0.0, 11.33, 0.0], [0.0, 0.0, 10.583]], "fractional_positions": {"Ga": "0.9986 0.9910 0.9981; 0.1652 0.2577 0.0025; 0.9994 0.1651 0.2482; 0.1591 0.4137 0.2536; 0.9976 0.9987 0.5010; 0.1563 0.2607 0.4954; 0.9916 0.1698 0.7460; 0.1563 0.4204 0.7395; 0.0011 0.4970 0.9966; 0.9927 0.6630 0.2539; 0.1609 0.9195 0.2549; 0.9950 0.5027 0.5043; 0.1478 0.7488 0.4968; 0.9932 0.6663 0.7472; 0.1541 0.9052 0.7506; 0.3298 0.1734 0.2525; 0.5005 0.4194 0.2489; 0.5025 0.2569 0.4902; 0.3226 0.4978 0.0165; 0.5076 0.7318 0.0044; 0.5088 0.9213 0.2609; 0.5168 0.7458 0.4943; 0.5155 0.8989 0.7464; 0.8347 0.2578 0.9935; 0.6701 0.1649 0.2561; 0.6729 0.9984 0.5045; 0.8340 0.2453 0.5003; 0.6659 0.1722 0.7373; 0.8375 0.4163 0.7447; 0.6793 0.4990 0.0065; 0.8342 0.7470 0.9940; 0.8324 0.9203 0.2585; 0.6725 0.5011 0.4986; 0.8356 0.7525 0.5031; 0.6818 0.6647 0.7447; 0.8423 0.9142 0.7463", "Ge": "0.1591 0.7412 0.0082; 0.5019 0.2693 0.0148; 0.3313 0.6622 0.2504; 0.3252 0.4983 0.4938; 0.8383 0.4138 0.2531; 0.6743 0.6653 0.2536", "Sr": "0.3403 0.9937 0.9929; 0.3348 0.0030 0.4961; 0.3187 0.1602 0.7433; 0.5031 0.4149 0.7639; 0.3347 0.6885 0.7565; 0.6720 0.0110 0.9826", "N": "0.9966 0.0000 0.1854; 0.1596 0.2532 0.1883; 0.9978 0.1653 0.4329; 0.1587 0.4281 0.4337; 0.0029 0.0063 0.6875; 0.1266 0.2678 0.6727; 0.0002 0.1639 0.9382; 0.1651 0.4205 0.9362; 0.9928 0.4964 0.1889; 0.1648 0.7435 0.1926; 0.9894 0.6602 0.4344; 0.1345 0.9008 0.4282; 0.9945 0.5047 0.6885; 0.1293 0.7560 0.6724; 0.0042 0.6595 0.9449; 0.1437 0.8877 0.9405; 0.3348 0.9999 0.2273; 0.5076 0.2525 0.1953; 0.3273 0.2091 0.4279; 0.4986 0.4310 0.4350; 0.3341 0.9527 0.7206; 0.5157 0.2355 0.6606; 0.3445 0.2063 0.9619; 0.5009 0.4319 0.9978; 0.3246 0.5010 0.2045; 0.5047 0.7344 0.1969; 0.3306 0.6633 0.4315; 0.5330 0.8996 0.4344; 0.3088 0.4946 0.6612; 0.5411 0.7479 0.6670; 0.3225 0.6617 0.9852; 0.5159 0.8712 0.9231; 0.6708 0.0021 0.2073; 0.8332 0.2580 0.1868; 0.6702 0.1670 0.4368; 0.8357 0.4117 0.4309; 0.6761 0.0014 0.6953; 0.8311 0.2522 0.6854; 0.6556 0.2184 0.9247; 0.8397 0.4197 0.9363; 0.6821 0.5028 0.1987; 0.8276 0.7482 0.1886; 0.6785 0.6613 0.4275; 0.8353 0.9161 0.4437; 0.6965 0.5099 0.6742; 0.8372 0.7522 0.6871; 0.6756 0.6540 0.9385; 0.8579 0.8984 0.9263"}}, "run_times": ["one phase's search with PET-MAD, and its r²SCAN+rVV10 relaxations in our DFT code, 6 runs (96 atoms): 122 to 839 s each on 8 vCPUs (AMD EPYC 9755, Intel Xeon).", "one route's r²SCAN+rVV10 relaxations and elastic bands in our DFT code, with starts and steps from PET-MAD (96 atoms): 798 s on 8 vCPUs (AMD EPYC 9755).", "r²SCAN+rVV10 single points in our DFT code, with a search for lower electronic states and Bader charges (96 atoms): 1,117 s on 8 vCPUs (AMD EPYC 9755).", "the phases, bands and saddle relaxed again in r²SCAN, in our DFT code, with steps from PET-MAD (96 atoms): 1,308 s on 8 vCPUs (AMD EPYC 9755).", "r²SCAN single points in our DFT code, with a search for lower electronic states (96 atoms): 139 s on 8 vCPUs (AMD EPYC 9755).", "the phases, bands and saddle relaxed again in PBEsol, in our DFT code, with steps from PET-MAD (96 atoms): 547 s on 8 vCPUs (AMD EPYC 9755).", "PBEsol single points in our DFT code, with a search for lower electronic states (96 atoms): 793 s on 8 vCPUs (AMD EPYC 9755).", "the phases, bands and saddle relaxed again in LDA, in our DFT code, with steps from PET-MAD (96 atoms): 588 s on 8 vCPUs (AMD EPYC 9755).", "LDA single points in our DFT code, with a search for lower electronic states (96 atoms): 249 s on 8 vCPUs (AMD EPYC 9755).", "HSE06 single points in our DFT code, with a search for lower electronic states (96 atoms): 129 s on one H100."]}